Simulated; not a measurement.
{"formula": "Tm6Ni2Ga", "space_group": "Immm", "property": "optical response and colour of a metal", "method": {"name": "r²SCAN", "program": "our DFT code", "known_error": "In our tests on 21 metals, its reflectance near 633 nm missed the measured one by 4 percentage points in the median, but by 19 to 28 in copper, TiN and AuAl₂, and in an earlier test by 38 in VN."}, "notes": ["The spectrum is that of independent particles, without local fields or spin–orbit coupling. The free electrons' damping isn't calculated, but taken as 0.1 eV. The transitions between bands are smeared by 0.1 eV, and their lifetimes, which would smooth peaks and dips, are left out.", "A reflectance is a flat surface's at normal incidence, and the colour is that of its mirror reflection in daylight. They and ε are means over polarisations. The film is free-standing and has that mean ε, and the sunlight is AM1.5G. The sphere is far smaller than the wavelength, and a value for a range is a mean over photon energy.", "The 4f electrons of Tm are held in the core, so every transition from or to them is missing.", "The lowest plasmon is taken as the first energy at which ε₁ rises through zero with an ε₂ under 2, or under 5 if that zero is sharp. The strongest peak of energy loss can lie far higher. Over 8 eV ε₁ often grazes zero, so the plasmon can be many eV wide, and another zero could have counted. Its energy hasn't been tested against measurement.", "The remaining notes are on the crystal's structure and ground state.", "Tm is calculated as trivalent, with its 4f electrons held in the core, so their moment and levels are left out. Its PAW file is pslibrary's, regenerated with an added f projector that was set by agreement with VASP."], "values": {"unscreened_plasma_energy_of_free_electrons_eV": 1.81, "least_unscreened_plasma_energy_over_polarisations_eV": 1.62, "polarisation_of_plasmon_and_onset": "along a", "lowest_plasmon_eV": 13.96, "interband_onset_eV": null, "reflectance_percent": {"450 nm": 50, "550 nm": 56, "633 nm": 57, "650 nm": 57}, "permittivity_at_633_nm": {"ε1": -3.4, "ε2": 21}, "interband_ε2": {"0.5 eV": 64, "0.75 eV": 42, "1 eV": 41, "1.25 eV": 31, "1.5 eV": 29, "2 eV": 21, "3 eV": 12, "5 eV": 5.6}, "plasmonic_quality_−ε1/ε2_at_633_nm": 0.16, "colour_CIELAB": {"L*": 79, "a*": 0, "b*": 5, "C*": 5}, "sunlight_absorbed_by_an_opaque_piece_percent": 42, "daylight_through_a_10_nm_film_percent": 26, "width_of_hyperbolic_range_eV": 0.0, "absorption_of_a_small_sphere_in_water_um2_per_um3": {"400 to 700 nm": 18, "700 to 1350 nm": 4.9}, "mean_interband_ε2_from_800_to_2500_nm": 39}, "structure": {"cell": {"a": 9.12, "b": 9.38, "c": 9.688}, "sites": [["Tm", "8l", 0, 0.3026, 0.2354], ["Tm", "8m", 0.1943, 0, 0.1726], ["Tm", "8n", 0.2837, 0.3202, 0], ["Ni", "4g", 0, 0.151, 0], ["Ni", "4i", 0, 0, 0.3778], ["Ga", "2b", 0, 0.5, 0.5], ["Ga", "2d", 0.5, 0, 0.5]], "relaxed_in": "r²SCAN", "starting_structure": "a calculated one from the Materials Project"}, "ground_state": {"method": "r²SCAN", "program": "our DFT code", "energy_above_hull_meV_per_atom": 0, "magnetic_order_without_4f_moments": "none"}, "notes_on_the_results": {"notes": ["The free electrons' plasma energy is 1.81 eV (2.1 along a, 1.7 along b and 1.6 along c). The plasmon is given for light polarised along a, where the crystal conducts best. That polarisation's ε₁ first rises through zero at 0.87 eV, but with an ε₂ of 33 that is too damped to count as a plasmon. The lowest zero that is sharp, or has little loss, is the plasmon at 13.96 eV.", "For light polarised along a, the ε₂ of the transitions between bands is already over 1 at 0.3 eV, the lowest energy that is looked at, so no onset is given. A clear window, in which it stays under 1 just above the plasmon, is looked for only where the plasmon lies under 5 eV.", "At 633 nm, depending on the polarisation, it reflects 53% along a, 57% along b and 62% along c, a contrast of 9 points.", "The absorption of a small sphere of it in water has no strong, clear peak between 0.5 and 5 eV, but rises to 95 μm² per μm³ by 5 eV. The sphere's plasmon needs ε₁ near −3.5 and a small ε₂.", "From 0.3 eV, the lowest energy that is looked at, to 0.87 eV, ε₁ is negative for one polarisation and positive for another, and that is the widest of several such stretches. But to count as hyperbolic it has to be larger in size than ε₂ in both, and no such range is 0.05 eV wide. Within that stretch it comes nearest at 0.61 eV, where ε is −11 + 46i along a, 5.5 + 55i along b and 11 + 50i along c."]}, "run_times": {"this_property": ["Our DFT code, r²SCAN single point with independent-particle optics (18 atoms, 192 k-points, 196 empty bands, k·p interpolation between the k-points): 47 min on 16 vCPUs (AMD EPYC)."]}}